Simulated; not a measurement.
{"formula": "Ba2Pd2GaAl", "space_group": "Ibam", "property": "relaxed structure and formation energy", "method": {"name": "r²SCAN+rVV10", "program": "dft"}, "notes": ["A learned potential took the relaxation's first steps, and DFT finished it. No distortion of lower symmetry was looked for, except any that an order of spins or orbitals brings, so the crystal may be unstable against one.", "The hull is built from a list of measured and predicted phases of these elements, in the same method. Most of those were relaxed by a learned potential and then loosely by DFT, which in a few left the potential's cell as it was.", "In our tests the cohesive energies of 22 transition metals missed by 0.4 eV per atom on average, and a compound carries its elements' errors in proportion.", "The states at the Fermi level are averaged over about 0.1 eV.", "Our list of phases has no other structure of this formula, so none was compared."], "values": {"formation_energy_eV_per_atom": -0.576, "energy_above_hull_meV_per_atom": 91, "cohesive_energy_eV_per_atom": 3.93, "band_gap_eV": 0.0, "states_at_fermi_level_per_eV_per_atom": 0.64, "unenhanced_sommerfeld_coefficient_mJ_per_K2_per_mol_of_atoms": 1.52, "density_g_per_cm3": 6.03, "volume_Å3_per_atom": 26.8, "magnetic_order": "none", "dimensions_of_bonding": 3, "is_polar": false, "nearest_neighbours_Å": {"Pd–Al": 2.53, "Pd–Ga": 2.57, "Ba–Pd": 3.35}, "neighbours": {"Ba": "4 Pd (1 at 3.35, 1 at 3.37 and 2 at 3.39 Å), 2 Ga at 3.49 Å, 2 Al at 3.51 Å and 8 Ba (4 at 4.31, 2 at 4.34 and 2 at 4.37 Å) [1 more Pd at 4.10 Å]", "Pd": "2 Al at 2.53 Å, 2 Ga at 2.57 Å and 4 Ba (1 at 3.35, 1 at 3.37 and 2 at 3.39 Å)", "Ga": "4 Pd at 2.57 Å, 2 Al at 3.05 Å, 2 Ga at 3.08 Å and 4 Ba at 3.49 Å", "Al": "4 Pd at 2.53 Å, 2 Ga at 3.05 Å, 2 Al at 3.08 Å and 4 Ba at 3.51 Å"}, "lowest_mixture_of_other_formulas": [{"formula": "PdAl", "space_group": "P2_13", "share_of_atoms": 0.333, "formation_energy_eV_per_atom": -0.92, "structure_is_from": "the Materials Project"}, {"formula": "Ba5Pd2Ga", "space_group": "I4/mcm", "share_of_atoms": 0.322, "formation_energy_eV_per_atom": -0.438, "structure_is_by_analogy": true}, {"formula": "BaPdGa", "space_group": "P2_13", "share_of_atoms": 0.259, "formation_energy_eV_per_atom": -0.69, "structure_is_from": "Alexandria"}, {"formula": "Ba8Ga7", "space_group": "P2_13", "share_of_atoms": 0.086, "formation_energy_eV_per_atom": -0.475, "structure_is_from": "the Materials Project"}], "energy_above_that_mixture_meV_per_atom": 91}, "structure": {"cell": {"a": 6.097, "b": 17.101, "c": 6.168}, "sites": [["Ba", "8j", 0.2463, 0.1609, 0], ["Pd", "8j", 0.2443, 0.4213, 0], ["Ga", "4a", 0, 0, 0.25], ["Al", "4b", 0.5, 0, 0.25]], "relaxed_in": "r²SCAN+rVV10", "before_relaxation": {"source": "a calculated one from the Alexandria database", "space_group": "Ibam", "cell": {"a": 6.245, "b": 17.433, "c": 6.252}, "sites": [["Ba", "8j", 0.2467, 0.1575, 0], ["Pd", "8j", 0.2424, 0.4232, 0], ["Ga", "4a", 0, 0, 0.25], ["Al", "4b", 0.5, 0, 0.25]]}}, "notes_on_the_results": {"notes": ["The formation energy is relative to bcc Ba, fcc Pd (ferromagnetic in r²SCAN+rVV10, unlike the real metal; the moments lower that metal by about 10 meV per Pd atom), α-Ga and fcc Al.", "No lower state came from starting with parallel or opposed spins. The first, coarse run had moments, which died in the relaxation."], "on_the_method": {"known_error": "On compounds with a large volume per atom in our tests, it missed measured formation enthalpies by 0.06 eV per atom and volumes by 1.7% on average. Its competing phases and elements may have used any of our builds. Put on one zero, their energies agreed within 0.13 meV per atom in nine of ten, but about one magnetic run in fifty ended in another state."}}, "run_times": {"relaxation_and_ground_state": ["The learned potential PET-MAD, first guess at the structure, which DFT may not use (12 atoms): 13 s on 4 vCPUs (AMD EPYC).", "r²SCAN+rVV10 single point, 3 runs (12 atoms): from 14 s (120 k-points, light settings) to 25 s (32 k-points, spin-polarised) on 4 vCPUs (AMD EPYC), summing to 54 s.", "r²SCAN+rVV10 single point, 9 runs: from 10 s (12 atoms, 256 k-points) to 32 s (24 atoms, 64 k-points, spin-polarised, light settings) on 16 vCPUs (AMD EPYC), summing to 2.3 min.", "r²SCAN+rVV10 relaxation (12 atoms, 120 k-points, spin-polarised, 6 steps): 25 s on 16 vCPUs (AMD EPYC).", "r²SCAN+rVV10 single point with band energies (12 atoms, 147 k-points, bands at 143 k-points): 13 s on 16 vCPUs (AMD EPYC).", "Together these used 51 vCPU-minutes."]}}